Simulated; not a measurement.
{"formula": "RbErS2", "space_group": "R-3m", "property": "band gap", "method": {"name": "HSE06, without phonons or spin–orbit coupling", "program": "our DFT code", "known_error": "In our tests on six semiconductors with 4f electrons in the core, HSE06's gap was narrower than the measured one, mostly an edge of absorption, by 0.35 eV on average and by up to 0.6."}, "notes": ["Real 4f levels can lie within the gap, and absorb light below it.", "Coordinates of k are in the reciprocal axes of the conventional cell.", "The remaining notes are on the crystal's structure and ground state.", "Er is calculated as trivalent, with its 4f electrons held in the core, so their moment and levels are left out. Its PAW file is pslibrary's, regenerated with an added f projector that was set by agreement with VASP."], "values": {"band_gap_eV": 3.22, "gap_type": "indirect", "valence_top_at": "Γ", "conduction_bottom_at": "zone-boundary point k = (0, 0.5, 1)", "least_direct_gap_eV": 4.03, "least_direct_gap_at": "zone-boundary point k = (0, 0.5, 1)"}, "structure": {"cell": {"a": 3.998, "c": 22.811}, "sites": [["Rb", "3a", 0, 0, 0], ["Er", "3b", 0, 0, 0.5], ["S", "6c", 0, 0, 0.2307]], "relaxed_in": "r²SCAN+rVV10", "starting_structure": "a measured one from the Crystallography Open Database"}, "ground_state": {"method": "r²SCAN+rVV10", "program": "our DFT code", "energy_above_hull_meV_per_atom": 0, "band_gap_eV": 2.63, "magnetic_order_without_4f_moments": "none"}, "run_times": {"this_property": ["Our DFT code, HSE06 single point with band energies (4 atoms, 100 k-points, bands at 2 k-points): 51 s on 16 vCPUs (AMD EPYC)."]}}